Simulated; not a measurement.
{"formula": "CsAlF4·2H2O", "space_group": "C2/c", "property": "band gap", "method": {"name": "HSE06, without phonons or spin–orbit coupling, but for the values that name the coupling", "program": "dft"}, "notes": ["Coordinates of k are in the reciprocal axes of the conventional cell."], "values": {"band_gap_eV": 8.64, "gap_type": "indirect", "valence_top_at": "zone-boundary point k = (1, 0, 0)", "conduction_bottom_at": "Γ", "least_direct_gap_eV": 8.68, "least_direct_gap_at": "Γ", "band_gap_with_spin_orbit_eV": 8.64}, "structure": {"cell": {"a": 11.498, "b": 6.65, "c": 8.828, "beta": 123.4}, "sites": [["Cs", "4e", 0, 0.2269, 0.25], ["Al", "4c", 0.25, 0.25, 0], ["O", "8f", 0.1425, 0.3423, 0.7517], ["H", "8f", 0.0548, 0.2731, 0.6623], ["H", "8f", 0.1829, 0.4054, 0.689], ["F", "8f", 0.092, 0.1695, 0.9757], ["F", "8f", 0.2313, 0.4964, 0.0709]], "relaxed_in": "r²SCAN", "starting_structure": "a calculated one from the Materials Project"}, "ground_state": {"method": "r²SCAN", "program": "dft", "energy_above_hull_meV_per_atom": 0, "band_gap_eV": 7.33, "magnetic_order": "none"}, "notes_on_the_results": {"notes": ["Spin–orbit coupling doesn't change the gap in r²SCAN on this structure, and so is taken not to change HSE06's."], "on_the_method": {"known_error": "In our tests on 19 crystals other than halides to which it gave over 6 eV, HSE06 missed the measured gap, mostly an edge of absorption, by 0.65 eV on average, and was usually too narrow."}}, "run_times": {"this_property": ["HSE06 single point with band energies (24 atoms, 18 k-points, bands at 4 k-points): 15 s on 16 vCPUs (AMD EPYC).", "r²SCAN+SOC single point with band energies (24 atoms, 36 k-points, with a search for the band edges over many further k-points): 15 s on 16 vCPUs (AMD EPYC).", "Together these used 8.0 vCPU-minutes.", "Of these, the runs added for a study of the band edges with spin–orbit coupling (methods run: r²SCAN+SOC) used 4.0 vCPU-minutes.", "A calculation may also rest on runs that weren't added for it."]}}